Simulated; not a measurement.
{"series": "Reduction of Au(III) with 1 × chloride, at a net charge of q, to Au(I), with no proton", "what_changes": "the net charge q, by protons", "about": "These values are gathered from the members' own records, and the series may have further members that aren't given here. A pair of members is compared in the methods that have both. The methods disagree on it if two put it in opposite orders, each by more than any stated margin, and it's otherwise too close to tell if one is within that margin. Signs are counted likewise. A percentage is null where the mean size is within the margin. Agreement between methods doesn't show that they're right.", "quantities": [{"quantity": "standard potential against the hydrogen electrode, in V, with 12 outer waters", "methods_and_checks": ["Single points in def2-TZVPD and SMD water, with any CCSD(T) in a local approximation (DLPNO) and near its basis limit, on B3LYP-D4's structures and vibrations of the lowest forms that a learned potential proposed, at 25 °C. Any CCSD(T) has ωB97M-V's outer waters. All methods share their arrangements, which scatter by about 6 kJ/mol a solute, so small differences between members may be chance. Against 76 potentials that were measured, or follow from measured constants, ωB97M-V's values with 12 outer waters were 0.20 V off on average (34% of their mean size), with a mean error of +0.12. The other methods' average misses were: PBE0-D3(BJ) 0.19, r²SCAN-D4 0.31, CCSD(T) 0.08 (on 12). Between like-charged cases that differ only in the ion or the ligand, the 104 changes were off by 35% of their measured mean size, and 96% of the 83 of 0.2 V or more had the right sign. Within one oxidation state, the 46 changes were off by 14% of their measured mean size, and 100% of the 35 of 0.2 V or more had the right sign. The check of ωB97M-V, whose marks were 0.3 V, 50% and 85%, was passed."], "members": [{"member": "q = +2", "note": "[AuCl(H₂O)₃]²⁺ + 2 e⁻ ⇌ [AuCl(H₂O)] + 2 H₂O.", "ωB97M-V": 1.43, "PBE0-D3(BJ)": 1.43, "r²SCAN-D4": 1.17, "CCSD(T)": 1.43}, {"member": "q = +1", "note": "[AuCl(OH)(H₂O)₂]⁺ + 2 e⁻ ⇌ [AuCl(OH)]⁻ + 2 H₂O.", "ωB97M-V": 1.13, "PBE0-D3(BJ)": 1.17, "r²SCAN-D4": 0.93, "CCSD(T)": 1.11}], "agreement": {"margin": 0.05, "all methods": {"on_each_member's_sign": {"agree": 2, "disagree": 0}, "on_each_pair's_order": {"agree": 1, "disagree": 0}}, "PBE0-D3(BJ) against ωB97M-V": {"on_each_member's_sign": {"agree": 2, "disagree": 0}, "on_each_pair's_order": {"agree": 1, "disagree": 0}, "mean_difference": 0.02, "mean_absolute_difference_as_percent_of_the_mean_size": 1.6, "mean_absolute_difference_in_changes_between_members_as_percent_of_their_mean_size": 13.3}, "r²SCAN-D4 against ωB97M-V": {"on_each_member's_sign": {"agree": 2, "disagree": 0}, "on_each_pair's_order": {"agree": 1, "disagree": 0}, "mean_difference": -0.23, "mean_absolute_difference_as_percent_of_the_mean_size": 18.0, "mean_absolute_difference_in_changes_between_members_as_percent_of_their_mean_size": 20.0}, "CCSD(T) against ωB97M-V": {"on_each_member's_sign": {"agree": 2, "disagree": 0}, "on_each_pair's_order": {"agree": 1, "disagree": 0}, "mean_difference": -0.01, "mean_absolute_difference_as_percent_of_the_mean_size": 0.8, "mean_absolute_difference_in_changes_between_members_as_percent_of_their_mean_size": 6.7}}}, {"quantity": "standard potential against the hydrogen electrode, in V, with no outer waters", "methods_and_checks": ["Single points in def2-TZVPD and SMD water, with any CCSD(T) in a local approximation (DLPNO) and near its basis limit, on B3LYP-D4's structures and vibrations of the lowest forms that a learned potential proposed, at 25 °C. Each species' form was chosen by ωB97M-V, allowing for outer waters, and so needn't be its lowest without them, or in another method. Against 76 potentials that were measured, or follow from measured constants, ωB97M-V's values with no outer waters were 0.47 V off on average (83% of their mean size), with a mean error of +0.43. The other methods' average misses were: PBE0-D3(BJ) 0.36, r²SCAN-D4 0.27, LC-ωPBE-D3(BJ) 0.44, CCSD(T) 0.29 (on 12). Between like-charged cases that differ only in the ion or the ligand, the 104 changes were off by 29% of their measured mean size, and 99% of the 83 of 0.2 V or more had the right sign. Within one oxidation state, the 46 changes were off by 18% of their measured mean size, and 100% of the 35 of 0.2 V or more had the right sign. The check of ωB97M-V, whose marks were 0.3 V, 50% and 85%, was missed."], "members": [{"member": "q = +2", "note": "[AuCl(H₂O)₃]²⁺ + 2 e⁻ ⇌ [AuCl(H₂O)] + 2 H₂O.", "ωB97M-V": 2.17, "PBE0-D3(BJ)": 1.99, "r²SCAN-D4": 1.8, "LC-ωPBE-D3(BJ)": 1.96, "CCSD(T)": 2.07}, {"member": "q = +1", "note": "[AuCl(OH)(H₂O)₂]⁺ + 2 e⁻ ⇌ [AuCl(OH)]⁻ + 2 H₂O.", "ωB97M-V": 1.53, "PBE0-D3(BJ)": 1.36, "r²SCAN-D4": 1.18, "LC-ωPBE-D3(BJ)": 1.33, "CCSD(T)": 1.41}], "agreement": {"margin": 0.05, "all methods": {"on_each_member's_sign": {"agree": 2, "disagree": 0}, "on_each_pair's_order": {"agree": 1, "disagree": 0}}, "PBE0-D3(BJ) against ωB97M-V": {"on_each_member's_sign": {"agree": 2, "disagree": 0}, "on_each_pair's_order": {"agree": 1, "disagree": 0}, "mean_difference": -0.175, "mean_absolute_difference_as_percent_of_the_mean_size": 9.5, "mean_absolute_difference_in_changes_between_members_as_percent_of_their_mean_size": 1.6}, "r²SCAN-D4 against ωB97M-V": {"on_each_member's_sign": {"agree": 2, "disagree": 0}, "on_each_pair's_order": {"agree": 1, "disagree": 0}, "mean_difference": -0.36, "mean_absolute_difference_as_percent_of_the_mean_size": 19.5, "mean_absolute_difference_in_changes_between_members_as_percent_of_their_mean_size": 3.1}, "LC-ωPBE-D3(BJ) against ωB97M-V": {"on_each_member's_sign": {"agree": 2, "disagree": 0}, "on_each_pair's_order": {"agree": 1, "disagree": 0}, "mean_difference": -0.205, "mean_absolute_difference_as_percent_of_the_mean_size": 11.1, "mean_absolute_difference_in_changes_between_members_as_percent_of_their_mean_size": 1.6}, "CCSD(T) against ωB97M-V": {"on_each_member's_sign": {"agree": 2, "disagree": 0}, "on_each_pair's_order": {"agree": 1, "disagree": 0}, "mean_difference": -0.11, "mean_absolute_difference_as_percent_of_the_mean_size": 5.9, "mean_absolute_difference_in_changes_between_members_as_percent_of_their_mean_size": 3.1}}}]}